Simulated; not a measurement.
{"formula": "Zr5Sb3As", "space_group": "P6_3/mcm", "property": "relaxed structure and formation energy", "method": {"name": "r²SCAN", "program": "dft", "known_error": "On compounds other than oxides and halides in our tests, it missed measured formation enthalpies by 0.06 eV per atom and volumes by 1.6% on average. Its competing phases and elements may have used one too. Put on one zero, their energies agreed within 0.13 meV per atom in nine of ten, but about one magnetic run in fifty ended in another state."}, "notes": ["A learned potential took the relaxation's first steps, and DFT finished it. No distortion of lower symmetry was looked for, except any that an order of spins or orbitals brings, so the crystal may be unstable against one.", "The values with spin–orbit coupling rest on a further run, with no atom moved. All the others leave it out.", "The hull is built from a list of measured and predicted phases of these elements, in the same method. Most of those were relaxed by a learned potential and then loosely by DFT, which in a few left the potential's cell as it was.", "In our tests the cohesive energies of 22 transition metals missed by 0.4 eV per atom on average, and a compound carries its elements' errors in proportion.", "The states at the Fermi level are averaged over about 0.1 eV.", "A label such as Zr1 counts that element's sites, in the structure's order.", "Our list of phases has no other structure of this formula, so none was compared."], "values": {"formation_energy_eV_per_atom": -0.941, "energy_above_hull_meV_per_atom": 23, "cohesive_energy_eV_per_atom": 5.27, "band_gap_eV": 0.0, "states_at_fermi_level_per_eV_per_atom": 0.64, "unenhanced_sommerfeld_coefficient_mJ_per_K2_per_mol_of_atoms": 1.51, "density_g_per_cm3": 7.76, "volume_Å3_per_atom": 21.31, "magnetic_order": "none", "formation_energy_with_spin_orbit_eV_per_atom": -0.941, "band_gap_with_spin_orbit_eV": 0.0, "states_at_fermi_level_with_spin_orbit_per_eV_per_atom": 0.64, "dimensions_of_bonding": 3, "is_polar": false, "nearest_neighbours_Å": {"Zr–As": 2.71, "Zr–Sb": 2.95, "Zr–Zr": 2.97}, "neighbours": {"Zr1": "8 Zr (2 at 2.97 and 6 at 3.55 Å) and 6 Sb at 3.04 Å", "Zr2": "2 As at 2.71 Å, 5 Sb (1 at 2.95, 2 at 3.01 and 2 at 3.19 Å) and 8 Zr (4 at 3.55 and 4 at 3.74 Å)", "Sb": "9 Zr at 2.95 to 3.19 Å and 2 Sb at 3.48 Å", "As": "6 Zr at 2.71 Å and 2 As at 2.97 Å"}, "lowest_mixture_of_other_formulas": [{"formula": "Zr10Sb7", "space_group": "P-31m", "share_of_atoms": 0.556, "formation_energy_eV_per_atom": -0.831, "structure_is_from": "our own calculations"}, {"formula": "Zr2SbAs", "space_group": "P6_3/mmc", "share_of_atoms": 0.392, "formation_energy_eV_per_atom": -1.138, "structure_is_by_analogy": true}, {"formula": "Zr5SbAs2", "space_group": "I4/mcm", "share_of_atoms": 0.052, "formation_energy_eV_per_atom": -1.062, "structure_is_by_analogy": true}], "energy_above_that_mixture_meV_per_atom": 23}, "structure": {"cell": {"a": 8.629, "c": 5.95}, "sites": [["Zr", "4d", "1/3", "2/3", 0], ["Zr", "6g", 0.2625, 0, 0.25], ["Sb", "6g", 0.6043, 0, 0.25], ["As", "2b", 0, 0, 0]], "relaxed_in": "r²SCAN", "before_relaxation": {"source": "a calculated one from the Materials Project", "space_group": "P6_3/mcm", "cell": {"a": 8.634, "c": 5.949}, "sites": [["Zr", "4d", "1/3", "2/3", 0], ["Zr", "6g", 0.2628, 0, 0.25], ["Sb", "6g", 0.6044, 0, 0.25], ["As", "2b", 0, 0, 0]]}}, "notes_on_the_results": {"notes": ["The formation energy is relative to ω-Zr (lower in r²SCAN than its usual form), rhombohedral Sb and black As (not its usual form).", "The relaxed crystal is itself among the listed phases, one from the Materials Project, and the Materials Project or the COD lists a sample in its space group.", "No lower state came from starting with parallel spins."]}, "run_times": {"relaxation_and_ground_state": ["r²SCAN single point, 4 runs (18 atoms): from 13 s (96 k-points, light settings) to 25 s (96 k-points, spin-polarised, light settings) on 4 vCPUs (AMD EPYC), summing to 82 s.", "r²SCAN single point (18 atoms, 324 k-points): 8 s on 16 vCPUs (AMD EPYC).", "r²SCAN relaxation, 2 runs (18 atoms, 5 steps): 11 s (175 k-points) and 19 s (324 k-points) on 16 vCPUs (AMD EPYC).", "r²SCAN single point with band energies (18 atoms, 175 k-points, bands at 78 k-points): 15 s on 16 vCPUs (AMD EPYC).", "r²SCAN single point with density of states (18 atoms, 80 k-points, 640-point k-mesh for the density of states): 12 s on 16 vCPUs (AMD EPYC).", "r²SCAN+SOC single point with density of states (18 atoms, 80 k-points, 640-point k-mesh for the density of states): 40 s on 16 vCPUs (AMD EPYC).", "Together these used 33 vCPU-minutes."]}}